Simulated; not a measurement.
{"formula": "SrCuP2O7", "space_group": "P2_1/c", "property": "band gap and magnetic moments under pressure", "method": {"name": "r²SCAN, from cells of slightly less and more volume with the shape and atoms relaxed, at 0 K", "program": "dft", "known_error": "In our tests of r²SCAN on nine mostly stiff crystals without moments, the gap's dE/d ln V was on average 1.0 eV from the measured one and its dE/dP 7 meV per GPa, though a soft crystal's error per GPa can be many times that, and those tests say nothing of a magnet's slopes."}, "notes": ["The remaining notes are on the crystal's structure and ground state.", "r²SCAN can choose the wrong magnetic order, or give one to a crystal that really has none."], "caution": "Some of these results are doubtful; see the notes after them.", "structure": {"cell": {"a": 5.417, "b": 8.116, "c": 13.504, "beta": 112.93}, "sites": [["Sr", "4e", 0.006, 0.1534, 0.218], ["Cu", "4e", 0.3241, 0.6451, 0.6137], ["P", "4e", 0.331, 0.1928, 0.0115], ["P", "4e", 0.404, 0.0377, 0.6597], ["O", "4e", 0.119, 0.1736, 0.9], ["O", "4e", 0.1757, 0.0606, 0.6957], ["O", "4e", 0.2747, 0.0939, 0.0978], ["O", "4e", 0.3165, 0.1166, 0.5424], ["O", "4e", 0.3381, 0.6253, 0.7663], ["O", "4e", 0.3793, 0.6628, 0.4778], ["O", "4e", 0.4784, 0.6401, 0.1504]], "relaxed_in": "r²SCAN", "starting_structure": "a measured one from the Crystallography Open Database"}, "values": {"gap_slope_with_pressure_meV_per_GPa": -4.6, "gap_slope_with_log_volume_eV": 0.33, "least_direct_gap_slope_with_log_volume_eV": 0.3, "log_moment_slope_with_log_volume": 0.01, "hydrostatic_bulk_modulus_GPa": 71.6}, "ground_state": {"method": "r²SCAN", "program": "dft", "energy_above_hull_meV_per_atom": 0, "band_gap_eV": 1.73, "magnetic_order": "antiferromagnetic"}, "notes_on_the_results": {"notes": ["With 2% less and more volume (steps of 0.02 in ln V), and the shape and atoms relaxed, in the same magnetic order, the pressure changes by +1.50 and −1.36 GPa, which is a bulk modulus of 71.6 GPa. Each 1% of volume changes a by 0.42%, b by 0.23% and c by 0.28%, and the angles too.", "The r²SCAN gap changes by −5 meV when squeezed and by +8 meV when stretched, so dE/d ln V is 0.33 eV and dE/dP is −4.6 meV per GPa.", "The least direct gap changes by −4 meV when squeezed and by +8 meV when stretched, so its dE/d ln V is 0.30 eV and its dE/dP is −4.2 meV per GPa. The two sides differ, so that slope is rough.", "The integral of the spin density's size, which is 0.10 μB per atom, changes by −0.01% when squeezed and by +0.02% when stretched, so d ln m/d ln V is 0.01.", "A slope of under 1 eV in the volume is within the method's error, so even its sign is unsure.", "The remaining notes are on the crystal's structure and ground state.", "Without a U, the gap in r²SCAN of a compound with moments on an open d shell can be several times too narrow."]}, "run_times": {"this_property": ["r²SCAN relaxation in a fixed cell, 7 runs (44 atoms, 72 k-points, spin-polarised): from 2.1 min (5 steps) to 3.6 min (6 steps) on 16 vCPUs (AMD EPYC), summing to 20 min.", "r²SCAN single point with band energies, 3 runs (44 atoms, 72 k-points, bands at 46 k-points, spin-polarised): 74 to 82 s each on 16 vCPUs (AMD EPYC), summing to 3.9 min.", "Together these used 6.5 vCPU-hours."]}}